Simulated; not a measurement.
{"film": "amorphous In–Ga oxide (In:Ga = 2:1)", "defect": "one H in an oxygen vacancy", "method": "Plane-wave PAW DFT in VASP 6.6.1, with the potentials In_d, Ga_d_GW, Zn, O and H, at 450 eV, in a periodic amorphous cell of about 72 metal atoms, made self-consistent at the one k-point (¼, ¼, ¼). Each run begins with a rough one in PBEsol, which in a charged cell gives a BRMIX warning, as it starts from neutral atoms. Every run is a single point at a structure that r²SCAN relaxed in our DFT code, in a cell that a learned potential had quenched. A defect's structure is a minimum from a search about one site. It needn't be the lowest there, nor its charge the stable one. The cell has one defect for about 100 O, and a uniform background cancels any charge. Its O are matched to the perfect film's by the least movement, which also names any vacant site, and a distance from the defect is from the nearest of that site and its H. r²SCAN and LAK are meta-GGAs, and HSE06 is a screened hybrid. A shift is a core electron's binding energy, as XPS sees it, less its element's mean in the perfect cell. An initial-state shift has no hole, and is that of the depth of r²SCAN's 1s level, for the metals too. A shift with the hole comes from the cost in total energy of taking an electron from one atom's O 1s, In 3d, Ga 2p or Zn 2p shell and out of the cell, while the valence electrons relax, without spin, and the atoms and the other core electrons are held. That cost less the 1s level's depth is set against its mean over eight O, or two atoms of that metal, drawn at random from the perfect cell, and the difference is added to the initial-state shift. A defect's cell is aligned with the perfect one on the levels of the half of the atoms that lie furthest from the defect. The atoms described are any hydroxyl's O, the nearest metal to any H on metal and, where electrons are trapped, the nearby metal or pair of metals whose spheres gain most s electrons in r²SCAN. Beside an H, those must also match the metals that hold the electrons in our DFT code. If that leaves no O or no metal, the most changed one is added, which is that within 4 Å whose 1s level the defect moves most, up or down. In, Ga and Zn count as bonded to O within 2.65, 2.35 and 2.5 Å, and to H within 2.45, 2.2 and 2.25, and H to O within 1.3.", "film's_making": "The film is modelled by 8 cubic, periodic and stoichiometric cells of 180 atoms, with no surface and no hydrogen of their own. A learned potential cooled each from a melt, at 10 K/ps from 1,900 to 700 K, at no pressure. r²SCAN relaxed the cells to zero pressure, though a cube keeps a shear stress of about 1 GPa, and aged them: it put a vacancy (neutral, and +2) or a proton at each O, or a hydride beside each metal atom, relaxed, undid that and relaxed again, and kept any form that was over 0.04 eV lower with no O–O or metal–metal bond. A wider search can still find lower ones. A sputtered or ALD film isn't made so, and its structure may differ.", "known_errors": "An initial-state shift can have the wrong sign beside a defect: in our first 450 or so defects, r²SCAN's hole added 0.4 to 1.0 eV at a hydroxyl, and took 0.3 to 1.0 eV from a metal with trapped electrons, 0.2 ± 0.1 from a hydride's metal and 0.1 ± 0.2 from an O beside a vacancy. Beside a charged defect that was alone, with no free carriers, the shifts would be roughly 0.2 eV higher for each positive charge and lower for each negative one, which can be 100% of them, and that isn't added. The few drawn atoms leave the zero of the shifts with a hole unsure by about 0.04 eV, or 8% of a shift of 0.5 eV. In five defects' cells, a cutoff of 600 eV or four k-points moved r²SCAN's shifts by at most 0.01 eV, or 2% of their mean size. Between gases, such shifts were within about 5% of those of PySCF with all electrons, though each metal had only two or three gases. No larger cell was tried, and no second code has repeated a film.", "lab_check": "Against hydroxyls' measured O 1s shifts in eight crystalline hydroxides and oxyhydroxides, r²SCAN's were 14% (0.16 eV) off on average, mostly too small, which passes our bar of 25%. LAK's and HSE06's were 12% off. In amorphous InGaZnO₄, ZnGa₂O₄ and ZnAl₂O₄, seven separations of O 1s from a metal's line, less the same in that metal's own oxide, were 92% (0.23 eV) off in r²SCAN, which misses that bar, though the sources themselves scatter by 0.1 to 0.3 eV. The shifts of metal–metal bonds in GaSe and InSe had the right sign and were 33% too small, but are too few for a test. No shift at a vacancy or a hydride was checked.", "series": "XPS shifts: single H atoms in oxygen vacancies in amorphous In–Ga oxide (In:Ga = 2:1)", "cell": {"name": "cell 1, site 159", "atoms_with_no_defect": "In48 Ga24 O108", "side_Å": 13.25, "film's_density_g/cm³": 6.44}, "charge": "+1", "hydrogen_is": "H on metal", "metals_about_the_vacant_site_in_the_perfect_film": "In2Ga", "atoms_within_4_Å_of_the_defect_or_described_below,_by_their_numbers_in_this_cell,_xyz_in_Å": "the vacant site: 0.05 0.22 -0.25; H 179: 0.00 0.00 0.00; In 17: 1.41 0.03 1.06; In 23: -0.96 -1.62 -0.60; O 154: 0.65 1.31 -2.03; Ga 50: -0.27 2.61 -1.21; O 103: -0.64 -2.21 1.53; O 112: -0.01 2.99 0.57; O 152: -2.14 1.11 1.64; O 102: -2.87 -0.76 -0.22; O 139: 0.79 -2.80 -0.73; O 84: -2.09 2.17 -1.19; O 133: 3.09 0.30 -0.43; O 175: -1.45 -1.08 -2.59; O 121: 0.51 -0.14 3.03; Ga 70: 2.44 1.31 -1.89; In 31: -1.54 -0.52 2.69; Ga 49: -3.13 1.15 0.06; O 163: 2.59 -1.70 1.25; O 127: 2.36 1.68 1.92; In 1: 1.35 -3.41 1.21", "atoms": [{"line": "O 1s of atom 154", "is": "the most changed O within 4 Å", "neighbours_(and_how_many_O_each_metal_has)": "Ga at 1.79 Å (4 O), Ga at 1.80 Å (4 O)", "from_the_defect_Å": 2.17, "in_the_perfect_film": "Ga at 1.85 Å (4 O), Ga at 1.86 Å (4 O), In at 2.21 Å (4 O)", "moved_from_there_Å": 0.78, "initial-state_shift_in_r²SCAN_eV": -0.8, "of_which_the_change_from_the_perfect_film_eV": -0.93, "shift_with_the_hole_eV": {"r²SCAN": -0.58, "LAK": -0.59, "HSE06": -0.63}}, {"line": "In 3d of atom 17", "is": "the nearest metal to an H on metal", "neighbours": "O at 2.09, 2.10, 2.17 and 2.26 Å; H at 1.77 Å; nearest metal In at 3.24 Å", "from_the_defect_Å": 1.77, "in_the_perfect_film": "O at 2.02, 2.07, 2.09, 2.14 and 2.26 Å; nearest metal In at 3.21 Å", "moved_from_there_Å": 0.11, "initial-state_shift_in_r²SCAN_eV": 0.26, "of_which_the_change_from_the_perfect_film_eV": 0.39, "shift_with_the_hole_eV": {"r²SCAN": 0.08, "LAK": 0.05, "HSE06": 0.09}}], "other_atoms_within_4_Å": {"columns": "the atom (and its neighbours), its distance from the defect in Å, its initial-state shift in r²SCAN, and the change in that from the perfect film, in eV", "rows": ["In 23 (5 O and 1 H, was 6 O) 1.97 -0.17 0.46", "Ga 50 (4 O) 2.60 -0.47 -0.19", "O 103 (In4) 2.76 -0.14 -0.02", "O 112 (In2Ga) 2.90 -0.36 0.00", "O 152 (In2Ga) 2.92 -0.39 -0.03", "O 102 (In2Ga) 2.98 -0.29 0.07", "O 139 (In3) 3.00 -0.47 0.13", "O 84 (InGa2) 3.04 0.06 -0.20", "O 133 (In3Ga) 3.05 0.21 -0.07", "O 175 (In2Ga) 3.06 -0.30 0.05", "O 121 (In4) 3.08 -0.16 -0.09", "Ga 70 (4 O) 3.10 -0.51 -0.50", "In 31 (5 O) 3.14 -0.30 -0.04", "Ga 49 (5 O) 3.33 -0.07 -0.05", "O 163 (In4) 3.34 -0.01 -0.11", "O 127 (In4) 3.47 0.02 -0.02", "In 1 (6 O) 3.86 -0.38 -0.01"]}, "initial-state_shifts_in_r²SCAN_of_the_cell's_107_O": {"mean_change_from_the_perfect_film_of_the_12_within_4_Å_eV": -0.1, "greatest_eV": {"here": 0.99, "at_the_same_sites_in_the_perfect_film": 1.0}, "number_over_+0.8_eV": {"here": 3, "at_the_same_sites_in_the_perfect_film": 2}}, "rough_addition_to_the_shifts_beside_the_defect_if_it_were_alone,_with_no_background_or_free_carriers,_as_a_point_charge_in_the_film's_calculated_static_permittivity_eV": 0.17, "mean_seconds_for_one_hole_on_16_vCPUs,_with_the_last_two_starting_from_r²SCAN's_orbitals": {"the start in PBEsol": 292, "r²SCAN": 430, "LAK": 606, "HSE06": 3044}, "run_times": ["r²SCAN ground state, with core levels and field gradients, in VASP, 2 runs (180 atoms): 823 to 1,201 s each on 16 vCPUs (AMD EPYC).", "single points with a core hole in r²SCAN, then LAK, then HSE06, in VASP, 2 runs (180 atoms): 3,566 to 5,179 s each on 16 vCPUs (AMD EPYC).", "LAK ground state, with core levels and field gradients, in VASP (180 atoms): 537 s on 16 vCPUs (Intel Xeon).", "HSE06 ground state, with core levels and field gradients, in VASP (180 atoms): 4,126 s on 16 vCPUs (AMD EPYC)."]}